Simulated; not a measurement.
{"formula": "Bi2ThO4Se", "space_group": "P4/mmm", "property": "orbital make-up of the electronic states", "method": {"name": "r²SCAN, with Löwdin's projections of the states", "program": "our DFT code", "known_error": "In our tests on 61 crystals, our DFT code and VASP agreed within 0.05 eV on a centre and 1 point on a share nine times in ten, but another choice of orbitals often changes a share by 10 to 60% of itself, and typically moves a centre by 0.1 eV, or by 0.3 for an early metal's d and 0.7 for a metal's p."}, "notes": ["Our DFT code projects the states on free atoms' orbitals, made orthogonal by Löwdin's method, and our own script averages over energy, so counts and shares are approximate.", "A shell's centre is the mean energy of the middle 80% of its filled states, over all its element's atoms, and its marks are the means around their 10% and 90% points. Its count includes its share of the bonds, so a formally empty shell has one too.", "What a shell has below the lowest energy that is counted, as in the 2s bands of N, O and F, is left out, so its count can be short.", "Energies are from the valence-band top, and states are counted down to −12 eV, or −17 for Bi 6s. A shell may have gaps between its marks, so its centre is a mean and needn't be a level. Weight in a distant band can pull a mark far out, and the centre too.", "The shares of the highest filled and the lowest empty state are means over any states that are degenerate with them. Those within 0.3 eV can differ, since a flatter band nearby can outweigh that state.", "In reality the 5f states of Th are much changed by spin–orbit coupling and by correlation, which are left out, so their figures are only a rough guide.", "The rest of the states lies in shells that aren't named, such as most elements' outer s, or in no orbital, as between the atoms. Most metals' empty p shells aren't projected on, so their neighbours' counts and shares take in part of that weight.", "The d shell of Th is wide enough to take in part of the neighbours' states, so its weight in the filled states can be too high.", "The f shell of Th is empty in the free atom, so its count is mixed in from other states, and its weight in the filled states depends much on the projection.", "The remaining notes are on the crystal's structure and ground state.", "The ground state's two gaps alone don't show whether spin–orbit coupling has inverted the bands.", "With spin–orbit coupling a gap in r²SCAN is usually too narrow, unless the bands are inverted, so it needn't be nearer the real one than the gap without."], "caution": "Some of these results are doubtful; see the notes after them.", "structure": {"cell": {"a": 3.932, "c": 8.952}, "sites": [["Bi", "2g", 0, 0, 0.2961], ["Th", "1c", 0.5, 0.5, 0], ["O", "4i", 0, 0.5, 0.1563], ["Se", "1d", 0.5, 0.5, 0.5]], "relaxed_in": "r²SCAN", "starting_structure": "a calculated one from the Alexandria database"}, "values": {"filled_shells": {"Bi 6s": {"electrons_per_atom": 1.8, "centre_eV": -9.52, "lower_mark_eV": -11.5, "upper_mark_eV": -2.4}, "Bi 6p": {"electrons_per_atom": 1.5, "centre_eV": -4.28, "lower_mark_eV": -6.1, "upper_mark_eV": -1.6}, "Th 6d": {"electrons_per_atom": 1.3, "centre_eV": -4.41, "lower_mark_eV": -5.9, "upper_mark_eV": -2.5}, "Th 5f": {"electrons_per_atom": 0.6, "centre_eV": -3.05, "lower_mark_eV": -5.0, "upper_mark_eV": -1.8}, "O 2p": {"electrons_per_atom": 4.8, "centre_eV": -3.52, "lower_mark_eV": -5.6, "upper_mark_eV": -2.1}, "Se 4p": {"electrons_per_atom": 4.8, "centre_eV": -1.18, "lower_mark_eV": -3.7, "upper_mark_eV": -0.4}}, "shares_within_0.3_eV_of_the_valence_band_top_percent": {"Se 4p": 84, "O 2p": 8, "Bi 6s": 4, "Bi 6p": 2, "the rest": 2}, "shares_within_0.3_eV_of_the_conduction_band_bottom_percent": {"Bi 6p": 67, "Se 4p": 5, "Th 6d": 3, "Bi 6s": 3, "O 2p": 2, "the rest": 20}, "shares_of_the_highest_filled_state_percent": {"Se 4p": 98, "O 2p": 1, "the rest": 1}, "shares_of_the_lowest_empty_state_percent": {"Bi 6p": 71, "Th 6d": 4, "Bi 6s": 3, "the rest": 22}}, "ground_state": {"method": "r²SCAN", "program": "our DFT code", "energy_above_hull_meV_per_atom": 34, "magnetic_order": "none"}, "notes_on_the_results": {"notes": ["At the conduction-band bottom the band is so light that few k-points lie near it, so the shares within 0.3 eV of it may be off by 10 points.", "These states are calculated without spin–orbit coupling, which would split Bi 6p, Se 4p, Th 5f and Th 6d, and could mix or swap the make-up of the band edges.", "The remaining notes are on the crystal's structure and ground state.", "In r²SCAN, a gap as narrow as this crystal's is often half the real one, or less."]}, "run_times": {"this_property": ["Our DFT code, r²SCAN single point with density of states (8 atoms, 256 k-points, 1,372-point k-mesh for the density of states): 14 s on 16 vCPUs (Intel Xeon)."]}}